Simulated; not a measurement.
{"formula": "ZnTaO3F", "space_group": "P-1", "property": "point defect", "of": {"defect": "O on F's site"}, "method": {"name": "r²SCAN supercell at one k-point, searched from several starting structures in PBEsol, corrected for its size, and set against HSE06's band edges", "program": "VASP 6.6.1, with our DFT code for the band edges and the permittivity, and pydefect 0.10.1 for the correction"}, "notes": ["Charges from +1 to −1 were calculated, in a supercell of 72 atoms whose images lie 9.9 Å apart. There, at one mean-value k-point, away from Γ, VASP relaxed ten defect structures with PBEsol, and then, with r²SCAN, the best at each charge that the defect held. A relaxation stops, often at its first step in the second functional, once it is predicted to gain under 4 meV more in the first or 8 meV in the second, and that gain is counted. One that runs out of steps may have up to 50 meV left. The size correction (after Kumagai and Oba) uses a static permittivity of 8.0 to 17.6 by axis.", "Only the nearest neighbours are listed, so longer bonds may be left out. In such a compound of Ta, HSE06's gap may be too wide as well as too narrow, and the levels' depths err with it. The edges' error also passes into the formation energies of charged states, and of those with a shallow or localised carrier.", "The remaining notes are on the crystal's structure and ground state.", "In a wide-gap oxide of Ti, V, Nb, Ta, Mo or W, the gap in r²SCAN is typically 0 to 15% below the measured edge of absorption, by our tests."], "caution": "Some of these results are doubtful; see the notes after them.", "structure": {"cell": {"a": 3.788, "b": 6.655, "c": 6.503, "alpha": 69.05, "beta": 88.51, "gamma": 87.3}, "sites": [["Zn", "2i", 0.1253, 0.3488, 0.2076], ["Ta", "2i", 0.2494, 0.1603, 0.7856], ["O", "2i", 0.212, 0.384, 0.9021], ["O", "2i", 0.2431, 0.3097, 0.4955], ["O", "2i", 0.2504, 0.9191, 0.1417], ["F", "2i", 0.2679, 0.8665, 0.739]], "relaxed_in": "r²SCAN", "starting_structure": "a calculated one from the Open Quantum Materials Database"}, "values": {"host_band_gap_eV": 5.98, "stable_charges": [0, -1], "further_charges_may_be_stable": true, "transition_levels": [{"charges": "0/-1", "above_valence_band_eV": 1.63, "below_conduction_band_eV": 4.35}], "formation_energy_with_fermi_level_at_valence_band_top_eV": {"0": 1.81, "-1": 3.44}, "formation_energy_with_fermi_level_in_mid_gap_eV": 0.45, "growth_for_these_energies": {"favours_the_defect": "most", "chemical_potentials_from_elements_at_0_K_eV": {"O": -1.1, "F": -2.8}, "in_equilibrium_with": ["the phases into which the crystal would decompose, in its place", "O₂ gas at 1000 K and 1 bar", "solid ZnF₂ from the Materials Project", "solid ZnTa₂O₆ from the Materials Project", "solid Zn₃Ta₂O₈ from the Materials Project"]}, "opposite_growth": {"chemical_potentials_from_elements_at_0_K_eV": {"O": -3.33, "F": -3.89}, "in_equilibrium_with": ["the phases into which the crystal would decompose, in its place", "elemental Zn", "solid ZnTa₂O₆ from the Materials Project", "solid TaO₂F from our own calculations"], "adds_to_formation_energy_eV": 1.14}, "unpaired_electrons": {"0": 1, "-1": 0}, "capture_of_a_carrier": {"charge_before": 0, "captures": "electron", "zero_phonon_line_eV": 4.35, "relaxation_energy_eV": 1.5, "mean_phonon_energy_meV": 45, "huang_rhys_factor": 33.4, "classical_barrier_to_nonradiative_capture_eV": 1.35, "emission_peak_if_radiative_eV": 2.85, "emission_width_at_300_K_eV": 0.73}}, "ground_state": {"method": "r²SCAN", "program": "our DFT code", "energy_above_hull_meV_per_atom": 33, "magnetic_order": "none"}, "notes_on_the_results": {"notes": ["Aligned by the mean electrostatic potential, HSE06's valence-band top lies 0.87 eV below r²SCAN's, and its conduction-band bottom 0.38 eV above r²SCAN's, whose gap is 4.72 eV with the supercell's settings. These values leave out spin–orbit coupling, which narrows the ground state's gap by 0.02 eV. Unless it is said below, a deep level stays put while those edges move, so its depth changes by that edge's shift.", "It isn't clear whether one of its orbitals shifts with a band edge from r²SCAN to HSE06, which leaves its donor level (between 5.08 and 5.98 eV below the conduction-band bottom) unsettled.", "At a charge of −1, it has 2 Zn at 1.94 to 2.04 Å and 1 Ta at 1.94 Å, where F had 1 Zn at 2.05 Å and 1 Ta at 2.08 Å. At a charge of 0, with one unpaired electron and 80% of the atoms' spin on one O, it has 2 Zn at 2.02 to 2.21 Å and 1 Ta at 2.18 Å, where F had 1 Zn at 2.05 Å and 1 Ta at 2.08 Å.", "These energies put the crystal 33 meV per atom above its competing phases of other formulas, so it is taken as level with them, which narrows the chemical potentials' range or fixes them.", "At a charge of 0 the defect can capture an electron from the conduction-band bottom, which frees 4.35 eV. The atoms then move, by 4.1 amu^½ Å in mass-weighted distance, and give 1.50 eV to phonons, so the emission peaks at 2.85 eV. Of that relaxation, 0.41 eV is the correction for the cell's size, mostly for the ions' polarisation beyond it. The motion and its forces are only those within the cell. By the forces that set off that motion, the phonons' mean energy is 45 meV, and so the Huang–Rhys factor is 33. That makes the band 0.61 eV wide at half its height in the cold, and 0.73 eV at 300 K. The two states' parabolas cross 1.3 eV up, which is the classical barrier to capture without light. Any error in HSE06's gap passes into these energies. Stiff modes rule the phonons' mean energy, so the Huang–Rhys factor is a lower bound. The electron is taken from its band's edge, though by this method it first traps itself in this crystal, by 0.56 eV, which would lower the zero-phonon line by as much. In our tests in GaN, this method's emission peaks were 0.15 to 0.9 eV too low.", "These further numbers aren't settled. A state at a charge of +1 isn't counted, since a carrier is too loosely held for this method to be trusted on its energy. If it is counted, then by r²SCAN's own states, at +1, 0 and −1, (+1/0) lies 0.03 eV above the valence-band top. A carrier in a wide orbital is counted from its band edge there, and moves with it from r²SCAN to HSE06. The energy of so spread a hole depends on the cell. At its one k-point, the perfect crystal's highest filled level lies 0.06 eV below the valence-band top.", "F₂ and O₂ are taken as no richer than at 1000 K and 1 bar, and all else is at 0 K. With the Fermi level less than 2.54 eV below the conduction-band bottom its energy is below zero, so it would form until it had pushed the Fermi level back."], "on_the_method": {"known_error": "This sort of defect wasn't checked systematically, but donors' levels deeper than 0.1 eV were 0.4 eV from measured ones on average, and anion vacancies' 0.6 eV; formation energies were 0.5 eV off for Schottky and Frenkel pairs, nearly all in halides, and a like calculation of neutral oxygen vacancies was 0.8 eV off."}}, "run_times": {"this_property": ["Our DFT code, r²SCAN single point (12 atoms, 54 k-points): 10 s on 4 vCPUs (AMD EPYC).", "Our DFT code, HSE06 single point with band energies (12 atoms, 45 k-points, bands at 8 k-points): 94 s on 16 vCPUs (AMD EPYC).", "Our DFT code, r²SCAN single point with band energies (12 atoms, 128 k-points, bands at 4 k-points): 14 s on 4 vCPUs (AMD EPYC).", "Our DFT code, r²SCAN DFPT Γ-point phonons, permittivity and Born charges with their ground state (12 atoms, 54 k-points, further k-points of its own for the field's response): 24 s on 16 vCPUs (AMD EPYC).", "pydefect, finite-size charge corrections, 12 runs: 2 to 4 s each on 4 vCPUs, summing to 27 s.", "Its runs, timed or not, include those on the perfect crystal, and any on an element, but not those behind its hull of competing phases."]}}